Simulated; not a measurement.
{"formula": "Pd3PtAu12", "space_group": "P4/mmm", "property": "plasma frequency and Fermi velocity", "method": {"name": "r²SCAN", "program": "The DFT code and BoltzTraP2 26.3.1", "known_error": "In our tests on 28 metals, its plasma frequencies missed the measured ones by 13% in the median and were mostly too high, most of all in the magnets Fe and FeSn, at 1.7 and 2.6 times the measured."}, "notes": ["BoltzTraP2 interpolated the bands from 3570 irreducible k-points. The sums over the Fermi surface are at 300 K, without spin–orbit coupling. The plasma frequency is Drude's, unscreened. All electrons are taken to have one mean free path λ, which isn't calculated. Correlations that make electrons heavier are left out."], "values": {"plasma_frequency_eV": 6.83, "rms_fermi_velocity_1e5_m_per_s": 9.63, "resistivity_times_mean_free_path_1e-16_ohm_m2": 10.6, "lowest_plasma_frequency_eV": 6.8, "highest_plasma_frequency_eV": 6.87, "resistivity_times_mean_free_path_along_best_axis_1e-16_ohm_m2": 10.4, "resistivity_times_mean_free_path_along_worst_axis_1e-16_ohm_m2": 10.7}, "structure": {"cell": {"a": 4.064, "c": 16.312}, "sites": [["Pd", "1a", 0, 0, 0], ["Pd", "2g", 0, 0, 0.25], ["Pt", "1b", 0, 0, 0.5], ["Au", "1c", 0.5, 0.5, 0], ["Au", "1d", 0.5, 0.5, 0.5], ["Au", "2h", 0.5, 0.5, 0.2495], ["Au", "4i", 0, 0.5, 0.1249], ["Au", "4i", 0, 0.5, 0.3745]], "relaxed_in": "r²SCAN", "starting_structure": "a calculated one from the Alexandria database"}, "ground_state": {"method": "r²SCAN", "program": "dft", "energy_above_hull_meV_per_atom": 13, "magnetic_order": "none"}, "notes_on_the_results": {"notes": ["The plasma frequency is 6.80 eV in the ab plane and 6.87 along c, with a root mean square of 6.83. On their own k-mesh, these sums have 0.32 states per eV and atom at the Fermi level.", "The resistivity times λ is 10.7 × 10⁻¹⁶ Ω m² in the ab plane and 10.4 along c, with a harmonic mean of 10.6."]}, "run_times": {"this_property": ["r²SCAN single point with band energies, 18 runs (16 atoms, 196 k-points): from 21 s (bands at 90 k-points) to 2.5 min (bands at 595 k-points) on 16 vCPUs, summing to 13 min.", "BoltzTraP2, band interpolation and Boltzmann transport, 5 runs (16 atoms): from 11 s (10 bands, 40 irreducible k-points) to 23 s (11 bands, 1,309 irreducible k-points) on 4 vCPUs (AMD EPYC), summing to 78 s.", "BoltzTraP2, band interpolation and Boltzmann transport (16 atoms, 11 bands, 3,570 irreducible k-points): 67 s on 32 vCPUs (AMD EPYC).", "Together these used 4.1 vCPU-hours."]}}